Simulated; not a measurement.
{"formula": "LiCaNpN3", "space_group": "P2_1/m", "property": "effective masses", "method": {"name": "r²SCAN without spin–orbit coupling or phonons, as the bare bands' conductivity masses, averaged over each edge's carriers at 300 K", "program": "The DFT code and BoltzTraP2 26.3.1"}, "notes": ["A carrier's mass is the harmonic mean over directions.", "The distance to the next band is the least at one k-point, among the states within 0.1 eV of the edge.", "The masses are averaged over magnetic domains.", "The moments are held in their order, which a real crystal may have lost at 300 K. Another order, even of nearly the same energy, can halve or double a heavy mass.", "Values are capped at 50 mₑ. A heavier mass is only rough, and the interpolation's noise can make it far too light.", "In reality an actinide's 5f bands are much changed by spin–orbit coupling and by correlation, which are left out, so the figures for any edge that is made of them are only a rough guide.", "The remaining notes are on the crystal's structure and ground state.", "A partly filled 5f shell has several states in r²SCAN, and a calculation can end in one that is up to 0.1 eV per atom above the lowest, with another gap and another ranking of the magnetic orders.", "The ground state's moments on neptunium are the spins alone, without the orbital moments that spin–orbit coupling brings. The real moments on neptunium, and their order, may be quite different, or they may vanish.", "r²SCAN puts the filled 5f levels of neptunium too high and the empty ones too low, so the real gap may be much wider than r²SCAN's.", "With spin–orbit coupling a gap in r²SCAN is usually too narrow, so it needn't be nearer the real one than the gap without.", "r²SCAN can choose the wrong magnetic order, or give one to a crystal that really has none."], "caution": "Some of these results are doubtful; see the notes after them.", "structure": {"cell": {"a": 5.962, "b": 3.547, "c": 8.318, "beta": 103.31}, "sites": [["Li", "2e", 0.157, 0.25, 0.0483], ["Ca", "2e", 0.866, 0.25, 0.3088], ["Np", "2e", 0.6287, 0.25, 0.675], ["N", "2e", 0.2932, 0.25, 0.499], ["N", "2e", 0.4615, 0.25, 0.2118], ["N", "2e", 0.9469, 0.25, 0.8149]], "relaxed_in": "r²SCAN", "starting_structure": "a calculated one from the Alexandria database"}, "values": {"electron_mass_mₑ": 11, "electron_masses_by_direction_mₑ": {"along b": 4.7, "at 4° from the normal to the ab plane": 29, "at 4° from a": 44}, "electron_density_of_states_mass_mₑ": 15, "effective_density_of_conduction_states_at_300_K_per_cm3": 1.4e+21, "distance_to_the_next_conduction_band_of_its_spin_eV": 0.04, "hole_mass_mₑ": 17, "hole_masses_by_direction_mₑ": {"along b": 7.8, "along [101]": 21, "at 18° from [10−1]": "over 50"}, "hole_density_of_states_mass_mₑ": 14, "effective_density_of_valence_states_at_300_K_per_cm3": 1.3e+21, "distance_to_the_next_valence_band_of_its_spin_eV": 0.05}, "ground_state": {"method": "r²SCAN", "program": "dft", "energy_above_hull_meV_per_atom": 82, "magnetic_order": "antiferromagnetic"}, "notes_on_the_results": {"notes": ["Holes: 7.79 mₑ along b, 21.0 along [101] and 410 at 18° from [10−1], with a harmonic mean of 16.8. Their density-of-states mass, with all bands and valleys, is 13.7 mₑ. At the edge's own wavevector, the next band of its spin lies 0.10 eV lower. Among the states within 0.1 eV of the edge, that vertical distance falls to about 0.05 eV.", "The gap of these bands, 1.24 eV, is well under HSE06's, 2.44, so their edges may be other states than the real ones, or have other shapes.", "The magnetic cell is twice as large as the crystal's primitive cell. That folds the bands, so the next band can be the same one, brought from another wavevector."], "on_the_method": {"known_error": "We have no test on magnets or on bands as narrow as its electrons' and holes', whose masses depend strongly on the functional, and whose real carriers often hop as small polarons."}}, "run_times": {"this_property": ["r²SCAN single point with band energies, 5 runs (24 atoms, 120 k-points, spin-polarised): from 27 s (bands at 1 k-point) to 2.9 min (bands at 320 k-points) on 16 vCPUs, summing to 8.5 min.", "BoltzTraP2, band interpolation and Boltzmann transport (24 atoms, 24 bands, 342 irreducible k-points): 5 s on 4 vCPUs (AMD EPYC).", "Together these used 2.3 vCPU-hours."]}}